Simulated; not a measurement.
{"step": "SiH3OC(CH3)(CHC(CH3)(O))* → SiH2OC(CH3)(CHC(CH3)(O))* + H*", "face": "Pt(111)", "about": "Part of a network of reactions for the thermal atomic layer deposition of Pt on itself. The slab was cut from the crystal at rev-vdW-DF2's lattice (a = 3.954 Å), and is 6.8 Å thick, with its lowest 50% of atoms held. In rev-vdW-DF2's tests of this slab with Cl, CO and an adatom, a finer k-mesh than the energies' moved an energy of adsorption by up to 0.02 eV (1.5%), a wider cell (where the site was the same) by 0.03 eV (1.7%), and more held layers by 0.04 eV (2.7%), where the percentages are of those energies' mean size.", "method": "Plane-wave PAW DFT in our DFT code. rev-vdW-DF2 made the structures and vibrations, from starts that learned potentials proposed, and r²SCAN+rVV10, optB88-vdW and RPBE are single points on those structures. optB88-vdW is close kin to rev-vdW-DF2, so their agreement shows little, and RPBE has no dispersion, so it binds large fragments too weakly. A star marks what is adsorbed. Each fragment is alone in its cell on a clean face, where a film that grows is crowded and rough. Energies are electronic, with no zero-point energy unless they say so. The slab is Pt76, with its lowest 38 atoms held, in a cell of 1.29 nm² by 25 Å, with a dipole correction. Its k-mesh is 2×2 shifted for structures and 3×3 shifted for energies, which are extrapolated from a Gaussian smearing of 0.2 eV. Each energy had a search for lower electronic states. rev-vdW-DF2's also tested for a magnet, and the other methods have spin only where it found one. Wavenumbers are with the slab held still, so by the reduced mass the stretch of a bond to one of its atoms is too low, by up to about half where that atom is much the lighter. Reactants and products are each at their lowest found, and apart, from runs that aren't among those timed here. For a metal complex that any cycle doses, a whole silane, H2, O2, O3 and N2O, that is only among the forms in which it lands from the gas. Free molecules and solids were relaxed in rev-vdW-DF2 too, in cells and meshes of their own, and each method has one cutoff for them and the slab. Atoms count as bonded within 1.22 times the sum of their covalent radii plus 0.1 Å, and hollows of different stacking aren't told apart.", "search": "The learned potential PET-MAD began 18 scans and 40 guesses with the bonds half made, and refined the lowest, which it also tried at 24 other places. DFT tried 1 of the lowest paths, and a lower one may exist. Moves between sites and conformers are taken to be faster than the step. One calculator jumped between all these structures, which is the likely cause of any warning on its trajectory's energy.", "known_errors": ["Against 15 barriers of small molecules on Ru, Rh, Ir and NiAl, derived from measurements (three are those of functionals that match molecular beams, one of them RPBE), the mean absolute error was 0.41 eV (46% of the mean size) in rev-vdW-DF2, 0.50 (55%) in r²SCAN+rVV10, 0.35 (39%) in optB88-vdW and 0.16 (18%) in RPBE. On average rev-vdW-DF2 put the 7 from the gas 0.56 eV (77%) too low, the 5 splittings on the surface 0.29 eV (31%) too low and the 3 recombinations 0.28 eV (22%) too high. In rev-vdW-DF2, 29 differences between them of over 0.2 eV (0.87 on average) were 58% off, and 86% had the right sign. So rev-vdW-DF2 missed our pass mark (0.2 eV and 25%, with differences under 50% off and 85% right in sign). RPBE met it. Trends between faces are barely tested. No measured case had a halogen, a precursor or a large ligand, or was on Mo or a silicide.", "A random 162 steps were searched again on PET-MAD alone, about three times as hard and from another seed. In rev-vdW-DF2 its top was over 0.1 eV lower (about 14% of a typical barrier) in 24, and that much higher in 11. Only 10 of the lower ones were converged saddles that lead to the products, and those were at most 0.5 eV lower.", "As a test of the program alone, VASP made r²SCAN+rVV10 single points on the same structures for 1099 steps of smaller fragments without spin. Its barriers differed from our DFT code's by a mean 0.004 eV (0.6% of their mean size), and by at most 0.03."], "outcome": "The top is a saddle that was converged on DFT's forces, with a negative curvature along its mode. DFT relaxations from its two sides gave the structures before and after it. Those could stop at 0.05 eV/Å, so either may be a shelf and no true minimum. The saddle's mode hardly changes the reacting Si–H distance, so it's mainly another motion, such as a turn, a slide or an approach to the slab.", "top_above_the_reactants_eV": {"rev-vdW-DF2": 0.0, "r²SCAN+rVV10": -0.02, "optB88-vdW": 0.03, "RPBE": 0.05, "range": "0.07 eV, of values near zero (0.05 eV without RPBE)"}, "top_above_the_free_molecule_eV": {"rev-vdW-DF2": -1.2, "r²SCAN+rVV10": -1.63, "optB88-vdW": -1.23, "RPBE": 0.75, "range": "2.38 eV, 198% of their mean size (0.43 eV without RPBE)", "signs": "differ, but only by RPBE's"}, "reaction_energy_eV": {"rev-vdW-DF2": -1.91, "r²SCAN+rVV10": -2.2, "optB88-vdW": -1.76, "RPBE": -1.69, "range": "0.51 eV, 27% of their mean size (0.44 eV without RPBE)", "signs": "agree"}, "rates": {"about": "By transition-state theory, at kT/h over the highest in free energy of the top and the two sides, with no tunnelling, diffusion or count of equivalent paths. Where two fragments meet, a constant is per site, and is to be multiplied by both coverages. The adsorbate's atoms vibrate harmonically on a rigid slab, with imaginary modes and those under 50 cm⁻¹ raised to that, which understates the entropy of what is loosely bound.", "°C": [200, 300, 400], "forward": {"rev-vdW-DF2_zero_point_change_to_the_top_eV": -0.01, "rev-vdW-DF2_prefactor_over_the_top_at_300_°C_per_s": "1.9e+12", "log10_rate_constant_per_s": {"rev-vdW-DF2": [12.3, 12.3, 12.3], "r²SCAN+rVV10": [12.6, 12.5, 12.5], "optB88-vdW": [12.1, 12.1, 12.2], "RPBE": [11.9, 11.9, 12.0], "range": [0.7, 0.6, 0.5], "range_without_RPBE": [0.5, 0.4, 0.3]}}, "backward": {"rev-vdW-DF2_zero_point_change_to_the_top_eV": 0.0, "rev-vdW-DF2_prefactor_over_the_top_at_300_°C_per_s": "4.7e+13", "log10_rate_constant_per_s": {"rev-vdW-DF2": [-6.7, -3.1, -0.6], "r²SCAN+rVV10": [-9.6, -5.5, -2.6], "optB88-vdW": [-5.4, -2.0, 0.4], "RPBE": [-4.9, -1.6, 0.7], "range": [4.7, 3.9, 3.3], "range_without_RPBE": [4.2, 3.5, 3.0]}}, "from_the_gas": {"about": "Of an ideal gas that is trapped at every collision, and then either leaves or takes this step, on 15 sites a nm².", "collisions_per_site_and_s_at_10_Pa": [7100.0, 6400.0, 5900.0], "log10_chance_per_collision": {"rev-vdW-DF2": [0.0, 0.0, 0.0], "r²SCAN+rVV10": [0.0, 0.0, 0.0], "optB88-vdW": [0.0, 0.0, 0.0], "RPBE": [-13.6, -12.2, -11.2], "range": [13.6, 12.2, 11.2], "range_without_RPBE": [0.0, 0.0, 0.0]}}}, "in_rev-vdW-DF2": {"apart": {"SiH3OC(CH3)(CHC(CH3)(O))*": "O to 1 Pt; C to 1 Pt; H to 1 Pt", "SiH2OC(CH3)(CHC(CH3)(O))*": "O to 1 Pt; C to 1 Pt (×2); Si to 1 Pt", "H*": "H to 3 Pt"}, "along_the_path": {"before": {"eV_against_the_top_on_the_structures_mesh": 0.0, "parting_Si15–H17_Å": 1.55, "bonded": "O to 1 Pt; C to 1 Pt; H to 1 Pt"}, "top": {"eV_against_the_top_on_the_structures_mesh": 0.0, "parting_Si15–H17_Å": 1.58, "bonded": "O to 1 Pt; C to 1 Pt; H to 1 Pt"}, "after": {"eV_against_the_top_on_the_structures_mesh": -1.45, "parting_Si15–H17_Å": 4.05, "bonded": "O to 1 Pt; C to 1 Pt; Si to 1 Pt; H to 3 Pt"}}, "at_the_top": {"bonds_to_the_slab_Å": {"O6–Pt(s)": [2.24], "C7–Pt(s)": [2.2], "H17–Pt(s)": [1.82]}, "own_bonds_Å": {"C1–C5": 1.5, "C5–O6": 1.25, "C5–C7": 1.48, "C7–C9": 1.42, "C9–C10": 1.49, "C9–O14": 1.33, "O14–Si15": 1.71, "Si15–H16": 1.48, "Si15–H17": 1.58, "Si15–H18": 1.5}, "bader_charge_e": 0.26, "bader_charges_e": {"C1": 0.01, "C5": 0.86, "O6": -1.05, "C7": -0.07, "C9": 0.62, "C10": 0.01, "O14": -1.36, "Si15": 2.67}, "work_function_eV": {"clean": 5.95, "with_it": 4.45}, "d_band_centre_of_the_bonded_atoms_when_clean_eV": -2.18, "largest_move_of_a_slab_atom_Å": 0.17, "wavenumbers_cm-1": "42i 49 57 65 105 123 128 151 168 184 188 218 281 312 340 380 441 512 518 557 583 631 692 765 787 848 889 947 977 980 985 992 1002 1173 1216 1317 1327 1345 1386 1392 1407 1412 1436 1500 1535 2128 2229 2900 2937 2968 2977 2995 3016 3057", "structure_Å": "C1 0.00 0.00 3.54; H2 -0.47 0.44 4.44; H3 -0.78 -0.56 3.00; H4 0.80 -0.69 3.82; C5 0.55 1.06 2.64; O6 1.74 0.94 2.24; C7 -0.20 2.30 2.33; H8 0.46 3.18 2.43; C9 -1.55 2.56 2.68; C10 -2.01 3.91 3.11; H11 -3.03 4.14 2.75; H12 -1.34 4.70 2.75; H13 -2.03 3.93 4.22; O14 -2.38 1.53 2.84; Si15 -4.08 1.40 2.95; H16 -4.32 -0.06 3.00; H17 -4.91 2.18 1.86; H18 -4.46 2.08 4.23; Pt(s) 2.10 1.33 0.07; Pt(s) -0.54 2.45 0.16; Pt(s) -5.29 1.89 0.10"}}, "notes": ["SiH3OC(CH3)(CHC(CH3)(O))* is taken as it lands from the gas, with no full bond from its Si to the slab. A form with one may be much lower, and may be the one in which it lands on another face.", "In RPBE the reactant lies above the free molecule at this structure, so that method's rates here mean little."], "doubts": ["Some of these results are doubtful; see the notes after them."], "notes_on_the_results": {"doubts": ["On PET-MAD the molecule broke as it landed in 100 of 112 tries, so it probably also has a faster way to split than this one."]}, "run_times": ["a search for a fragment's poses with the learned potential PET-MAD (94 atoms): 2,156 s on 16 vCPUs (Intel Xeon).", "a search for a step's saddles with the learned potential PET-MAD (94 atoms): 2,043 s on 16 vCPUs (AMD EPYC).", "rev-vdW-DF2 search for a saddle and its ends in our DFT code, with the learned potential PET-MAD choosing the steps (94 atoms): 2,586 s on 16 vCPUs (AMD EPYC).", "rev-vdW-DF2 relaxation of a slab in our DFT code (76 atoms): 85 s on 16 vCPUs (Intel Xeon).", "rev-vdW-DF2 single point on a slab in our DFT code, with a search for lower electronic states, 3 runs (76 to 94 atoms): 26 to 934 s each on 16 vCPUs (AMD EPYC, Intel Xeon).", "r²SCAN+rVV10 single point on a slab in our DFT code, with a search for lower electronic states, 2 runs (76 to 94 atoms): 201 to 352 s each on 16 vCPUs (AMD EPYC, Intel Xeon).", "optB88-vdW single point on a slab in our DFT code, with a search for lower electronic states, 2 runs (76 to 94 atoms): 106 to 146 s each on 16 vCPUs (AMD EPYC, Intel Xeon).", "RPBE single point on a slab in our DFT code, with a search for lower electronic states, 2 runs (76 to 94 atoms): 70 to 88 s each on 16 vCPUs (AMD EPYC, Intel Xeon).", "rev-vdW-DF2 force constants of an adsorbate by finite differences in our DFT code, 3 runs (94 atoms): 711 to 3,043 s each on 16 vCPUs (AMD EPYC, Intel Xeon)."]}